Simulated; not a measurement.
{"fragment": "SiHCH3", "formula": "SiCH4", "face": "NbSi₂(10-12)", "about": "Part of a network of reactions for the thermal atomic layer deposition of NbSi2 on itself. The slab was cut from the crystal at rev-vdW-DF2's lattice (a = 4.810, c = 6.607 Å), and is 7.6 Å thick, with its lowest 52% of atoms held and Si outermost. In rev-vdW-DF2 it had the lowest surface energy, by only 1 to 3%, of 24 endings of 6 low-index faces that aren't polar, each in its smallest cell, at chemical potentials midway between those of the film's equilibria with its two neighbouring solids. In rev-vdW-DF2's tests of this slab with Cl, CO and an adatom, a finer k-mesh than the energies' moved an energy of adsorption by up to 0.006 eV (0.5%), a wider cell (where the site was the same) by 0.01 eV (1.0%), and more held layers by 0.03 eV (2.5%), where the percentages are of those energies' mean size.", "method": "Plane-wave PAW DFT. rev-vdW-DF2 made the structures and vibrations, from starts that learned potentials proposed, and r²SCAN+rVV10, optB88-vdW and RPBE are single points on those structures. optB88-vdW is close kin to rev-vdW-DF2, so their agreement shows little, and RPBE has no dispersion, so it binds large fragments too weakly. A star marks what is adsorbed. Each fragment is alone in its cell on a clean face, where a film that grows is crowded and rough. Energies are electronic, with no zero-point energy unless they say so. The slab is Nb27Si60, with its lowest 45 atoms held, in a cell of 1.53 nm² by 25 Å, with a dipole correction. Its k-mesh is 2×2 shifted for structures and 3×3 shifted for energies, which are extrapolated from a Gaussian smearing of 0.2 eV. Each energy had a search for lower electronic states. rev-vdW-DF2's also tested for a magnet, and the other methods have spin only where it found one. Free molecules and solids were relaxed in rev-vdW-DF2 too, in cells and meshes of their own, and each method has one cutoff for them and the slab. Atoms count as bonded within 1.22 times the sum of their covalent radii plus 0.1 Å, and hollows of different stacking aren't told apart. Wavenumbers are with the slab held still, so by the reduced mass the stretch of a bond to one of its atoms is too low, by up to about half where that atom is much the lighter.", "search": "The learned potential PET-MAD relaxed 40 starts, which were made by docking it at random sites. It then tried 16 changes to the lowest. Another learned potential relaxed 96 more starts. DFT relaxed 6 of the proposed structures.", "known_errors": ["Against 9 binding energies of H, O and small molecules on Ru, Rh and Ir, derived from measurements, the mean absolute error was 0.33 eV (29% of the mean size) in rev-vdW-DF2, 0.49 (43%) in r²SCAN+rVV10, 0.33 (29%) in optB88-vdW and 0.29 (25%) in RPBE. In rev-vdW-DF2, all of them were too strong. RPBE's error is mostly that of NH₃ and two alkanes, which it binds too weakly or not at all. In rev-vdW-DF2, 7 differences between them of over 0.2 eV (0.61 on average) were 25% off, and 100% had the right sign. So rev-vdW-DF2 missed our pass mark (0.2 eV and 25%, with differences under 50% off and 85% right in sign). Trends between faces are barely tested. No measured case had a halogen, a precursor or a large ligand, or was on Mo or a compound.", "A random 75 early fragments were searched again, about three times as hard and from another seed. In rev-vdW-DF2 that found a state over 0.1 eV lower (3% of a mean formation energy) in 6 of them, by at most 0.8 eV. The larger ones among them had had about 50 to 65 starts on PET-MAD, where later ones have 112."], "first_starts_that_became_something_else_on_PET-MAD": {"SiCH3* + H*": 1}, "formation_energy_eV": {"reaction": "CH4(g) + SiH4(g) → SiHCH3* + 2 H2(g)", "rev-vdW-DF2": -0.75, "r²SCAN+rVV10": -0.74, "optB88-vdW": -0.56, "RPBE": -0.09, "range": "0.66 eV, 123% of their mean size (0.19 eV without RPBE)", "signs": "agree"}, "in_rev-vdW-DF2": {"bonded": "Si to 2 Nb and 2 Si; H to 1 Nb", "bonds_to_the_slab_Å": {"Si5–Si(s)": [2.51, 2.64], "Si5–Nb(s)": [2.57, 2.69], "H6–Nb(s)": [1.92]}, "own_bonds_Å": {"C1–H2": 1.1, "C1–H3": 1.1, "C1–H4": 1.1, "C1–Si5": 1.88, "Si5–H6": 1.73}, "bader_charge_e": -0.22, "bader_charges_e": {"C1": -0.71, "H2": 0.03, "H3": 0.03, "H4": 0.03, "Si5": 0.93, "H6": -0.54}, "work_function_eV": {"clean": 4.98, "with_it": 4.71}, "d_band_centre_of_the_bonded_atoms_when_clean_eV": 0.6, "largest_move_of_a_slab_atom_Å": 0.16, "wavenumbers_cm-1": "95 120 127 139 214 247 540 689 738 765 1048 1221 1390 1396 1399 2941 3022 3030", "poses_and_their_eV_above_it_on_the_structures_mesh": [["Si to 2 Nb and 2 Si; H to 1 Nb", 0.0], ["Si to 2 Nb and 2 Si; H to 1 Nb", 0.03], ["Si to 2 Nb and 2 Si; H to 1 Nb", 0.1], ["Si to 2 Nb and 1 Si; H to 1 Nb", 0.12], ["Si to 1 Nb and 2 Si; H to 1 Nb", 0.29]], "structure_Å": "C1 0.00 0.00 2.37; H2 -0.61 -0.85 2.70; H3 -0.55 0.93 2.56; H4 0.94 0.01 2.94; Si5 0.36 -0.17 0.53; H6 1.15 -1.69 0.70; Nb(s) -1.36 -0.45 -1.52; Nb(s) 1.65 -1.62 -1.16; Si(s) -0.49 2.03 -0.65; Si(s) 2.45 0.90 -0.38"}, "run_times": ["a search for a fragment's poses with the learned potential PET-MAD (93 atoms): 251 s on 16 vCPUs (AMD EPYC).", "relaxations with a learned potential, and not DFT (93 atoms): 13 s on one shared H100.", "rev-vdW-DF2 relaxation of a slab, 7 runs (87 to 93 atoms): 33 to 262 s each on 16 vCPUs (AMD EPYC, Intel Xeon).", "rev-vdW-DF2 single point on a slab, with a search for lower electronic states, 3 runs (87 to 93 atoms): 16 to 268 s each on 16 vCPUs (AMD EPYC).", "r²SCAN+rVV10 single point on a slab, with a search for lower electronic states, 2 runs (87 to 93 atoms): 89 to 215 s each on 16 vCPUs (AMD EPYC, Intel Xeon).", "optB88-vdW single point on a slab, with a search for lower electronic states, 2 runs (87 to 93 atoms): 48 to 130 s each on 16 vCPUs (AMD EPYC, Intel Xeon).", "RPBE single point on a slab, with a search for lower electronic states, 2 runs (87 to 93 atoms): 24 to 82 s each on 16 vCPUs (AMD EPYC, Intel Xeon).", "rev-vdW-DF2 force constants of an adsorbate by finite differences in the DFT code (93 atoms): 529 s on 16 vCPUs (AMD EPYC)."]}